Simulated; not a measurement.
{"formula": "Ba2YCu3O7", "space_group": "Pmmm", "property": "relaxed structure and ground state", "method": {"name": "optB86b-vdW", "program": "VASP 6.6.1", "in_general": "The crystal is relaxed with density functional theory in VASP, a plane-wave PAW code, using optB86b-vdW, a nonlocal van der Waals functional, with spin. DFT starts from a learned potential's guess (PET-MAD or PET-OMat) where that lies near the starting structure, and from the starting structure too where the guess goes far. A few collinear magnetic orders are tried wherever a moment survives, and the relaxation keeps the starting symmetry unless such an order lowers it. All this is at 0 K, for perfectly ordered crystals, without zero-point energy, spin–orbit coupling or a Hubbard U. VASP gives the energies, forces and stresses, and our own optimiser moves the atoms and the cell, with the stress corrected for the finite cutoff."}, "structure": {"cell": {"a": 3.808, "b": 3.898, "c": 11.595}, "sites": [["Ba", "2q", 0, 0, 0.3187], ["Y", "1a", 0, 0, 0], ["Cu", "1h", 0.5, 0.5, 0.5], ["Cu", "2t", 0.5, 0.5, 0.1475], ["O", "1d", 0.5, 0, 0.5], ["O", "2r", 0, 0.5, 0.1213], ["O", "2s", 0.5, 0, 0.1229], ["O", "2t", 0.5, 0.5, 0.3384]], "relaxed_in": "optB86b-vdW", "starting_structure": "a measured one from the Crystallography Open Database", "before_relaxation": {"space_group": "Pmmm", "cell": {"a": 3.814, "b": 3.881, "c": 11.639}, "sites": [["Ba", "2q", 0, 0, 0.3173], ["Y", "1a", 0, 0, 0], ["Cu", "1h", 0.5, 0.5, 0.5], ["Cu", "2t", 0.5, 0.5, 0.1455], ["O", "1d", 0.5, 0, 0.5], ["O", "2r", 0, 0.5, 0.1225], ["O", "2s", 0.5, 0, 0.123], ["O", "2t", 0.5, 0.5, 0.3412]]}}, "values": {"volume_Å3_per_atom": 13.24, "density_g_per_cm3": 6.43, "formation_energy_eV_per_atom": -2.022, "band_gap_eV": 0.0, "magnetic_order": "none"}, "measured": ["Measured at an unlisted temperature: a = 3.814 Å, b = 3.881 Å and c = 11.639 Å (Capponi et al., Europhysics Letters (EPL), 1987; COD 1001455). The relaxed volume is 0.1% smaller. In the measured cell, the relaxed fractional coordinates put every atom within 0.04 Å of its measured place."], "notes_on_the_results": {"notes": ["Relaxed Ba₂YCu₃O₇: space group Pmmm, 13 atoms in the primitive cell, 13.24 Å³ per atom, 6.43 g/cm³", "Neighbours: Ba has 10 O at 2.73 to 3.01 Å. Y has 8 O (4 at 2.38 and 4 at 2.40 Å) [YO₈ cube]. Cu1 has 4 O (2 at 1.87 and 2 at 1.95 Å) [CuO₄ square]. Cu2 has 5 O (2 at 1.93, 2 at 1.97 and 1 at 2.21 Å) [CuO₅ square pyramid]. O1 has 2 Cu at 1.95 Å (180° apart) and 4 Ba at 2.84 Å. O2 and O3 have 2 Cu at 1.93 to 1.97 Å (162 to 163° apart), 2 Y at 2.38 to 2.40 Å and 2 Ba at 2.96 to 3.01 Å. O4 has 2 Cu at 1.87 and 2.21 Å (180° apart) and 4 Ba at 2.73 Å. The shortest Y–Cu distance is 3.22 Å, Ba–Cu 3.37 Å, Cu–Cu 3.42 Å, Ba–Y 3.70 Å, Ba–Ba 3.81 Å and Y–Y 3.81 Å.", "Formation energy: −2.022 eV per atom, from bcc Ba (space group Im-3m), hcp Y (space group P6_3/mmc), fcc Cu (space group Fm-3m) and O₂ molecules.", "Magnetism: no moments. No lower state came from starting with parallel or opposed spins.", "Band gap (optB86b-vdW): none, so it is a metal. The density of states at the Fermi level, averaged over about 0.1 eV, is 0.29 per eV per atom."]}, "run_times": {"this_calculation": ["VASP, optB86b-vdW single point, 8 runs (13 atoms): from 59 s (96 k-points, light settings) to 3.0 min (270 k-points) on 16 vCPUs, summing to 14 min.", "VASP, optB86b-vdW single point, 4 runs (26 atoms, 48 k-points, spin-polarised, light settings): 3.6 to 5.5 min each on 32 vCPUs (AMD EPYC), summing to 18 min.", "The learned potential PET-OMat, finite-difference Hessian to precondition DFT's relaxation, 2 runs (13 atoms): 11 s each on 4 vCPUs (AMD EPYC).", "VASP, optB86b-vdW relaxation, 2 runs (13 atoms): 4.7 min (120 k-points, 4 steps) and 8.3 min (270 k-points, 3 steps) on 16 vCPUs.", "VASP, optB86b-vdW single point with band energies (13 atoms, 270 k-points, bands at 142 k-points): 5.3 min on 16 vCPUs (Intel Xeon).", "Together these used 18 vCPU-hours."]}}